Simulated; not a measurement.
{"formula": "K3BrCl2", "space_group": "P-3m1", "property": "band gap", "method": {"name": "HSE06, without phonons or spin–orbit coupling, but for the values that name the coupling", "program": "dft"}, "notes": ["The change that spin–orbit coupling makes to the gap is from HSE06 made self-consistent with it."], "structure": {"cell": {"a": 4.477, "c": 10.989}, "sites": [["K", "1a", 0, 0, 0], ["K", "2d", "1/3", "2/3", 0.3224], ["Br", "1b", 0, 0, 0.5], ["Cl", "2d", "1/3", "2/3", 0.8388]], "relaxed_in": "r²SCAN+rVV10", "starting_structure": "a calculated one from the Materials Project"}, "values": {"band_gap_eV": 5.89, "gap_type": "direct", "valence_top_at": "Γ", "conduction_bottom_at": "Γ", "least_direct_gap_eV": 5.89, "band_gap_with_spin_orbit_eV": 5.73, "least_direct_gap_with_spin_orbit_eV": 5.73}, "ground_state": {"method": "r²SCAN+rVV10", "program": "dft", "energy_above_hull_meV_per_atom": 2, "band_gap_eV": 5.22, "magnetic_order": "none"}, "notes_on_the_results": {"on_the_method": {"known_error": "In our tests on ten ionic halides to which it gave 4 to 6 eV, HSE06 was 1.1 to 2.6 eV narrower than the measured band gap."}}, "run_times": {"this_property": ["HSE06 single point with band energies (6 atoms, 36 k-points, bands at 3 k-points): 6 s on 16 vCPUs (AMD EPYC).", "r²SCAN+SOC single point with band energies (6 atoms, 36 k-points, with a search for the band edges over many further k-points): 4 s on 16 vCPUs (AMD EPYC).", "HSE06+SOC single point (6 atoms, 36 k-points): 22 s on 16 vCPUs (AMD EPYC).", "r²SCAN single point, 2 runs (6 atoms): 5 s (75 k-points) and 13 s (243 k-points) on 4 vCPUs (Intel Xeon).", "r²SCAN single point with band energies, 2 runs (6 atoms, 75 k-points): 5 s (bands at 3 k-points) and 10 s (bands at 51 k-points) on 4 vCPUs (Intel Xeon).", "Together these used 11 vCPU-minutes."]}}